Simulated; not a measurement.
{"formula": "Hf2ZrPtAu2Al3", "space_group": "Amm2", "property": "relaxed structure and formation energy", "method": {"name": "r²SCAN", "program": "our DFT code", "known_error": "On alloys and other crystals with few anions or none in our tests, it missed measured formation enthalpies by 0.05 eV per atom and volumes by 1.5% on average. Its competing phases and elements may have used any of our builds. Put on one zero, their energies agreed within 0.13 meV per atom in nine of ten, but about one magnetic run in fifty ended in another state."}, "notes": ["A learned potential took the relaxation's first steps, and DFT finished it. No distortion of lower symmetry was looked for, except any that an order of spins or orbitals brings, so the crystal may be unstable against one.", "The values with spin–orbit coupling rest on a further run, with no atom moved. All the others leave it out. In our tests on six compounds, our DFT code and VASP differed by 0.01 eV per atom on average in the coupling's effect on the formation energy.", "The hull is built from a list of measured and predicted phases of these elements, in the same method. Most of those were relaxed by a learned potential and then loosely by DFT, which in a few left the potential's cell as it was.", "In our tests the cohesive energies of 22 transition metals missed by 0.4 eV per atom on average, and a compound carries its elements' errors in proportion.", "The states at the Fermi level are averaged over about 0.1 eV.", "A label such as Al1 counts that element's sites, in the structure's order.", "Our list of phases has no other structure of this formula, so none was compared."], "values": {"formation_energy_eV_per_atom": -0.854, "energy_above_hull_meV_per_atom": 0, "cohesive_energy_eV_per_atom": 5.49, "band_gap_eV": 0.0, "states_at_fermi_level_per_eV_per_atom": 0.3, "unenhanced_sommerfeld_coefficient_mJ_per_K2_per_mol_of_atoms": 0.7, "density_g_per_cm3": 11.48, "volume_Å3_per_atom": 17.98, "magnetic_order": "none", "formation_energy_with_spin_orbit_eV_per_atom": -0.889, "band_gap_with_spin_orbit_eV": 0.0, "states_at_fermi_level_with_spin_orbit_per_eV_per_atom": 0.3, "dimensions_of_bonding": 3, "is_polar": true, "nearest_neighbours_Å": {"Au–Al": 2.6, "Pt–Al": 2.61, "Hf–Pt": 2.77, "Zr–Pt": 2.82}, "neighbours": {"Hf": "1 Pt at 2.77 Å, 4 Au (2 at 2.87 and 2 at 2.88 Å), 6 Al (2 at 3.10 and 4 at 3.18 Å), 2 Zr at 3.51 and 3.54 Å and 2 Hf at 3.52 Å", "Zr": "1 Pt at 2.82 Å, 4 Au at 2.91 Å, 6 Al (2 at 3.08 and 4 at 3.17 Å) and 4 Hf (2 at 3.51 and 2 at 3.54 Å)", "Pt": "6 Al (2 at 2.61 and 4 at 2.64 Å), 2 Hf at 2.77 Å and 1 Zr at 2.82 Å", "Au": "3 Al (1 at 2.60 and 2 at 2.61 Å), 4 Hf (2 at 2.87 and 2 at 2.88 Å) and 2 Zr at 2.91 Å", "Al1": "2 Pt at 2.61 Å, 2 Au at 2.61 Å, 2 Al at 2.85 Å, 2 Zr at 3.08 Å and 4 Hf at 3.18 Å", "Al2": "2 Au at 2.60 and 2.61 Å, 2 Pt at 2.64 Å, 2 Al at 2.84 and 2.85 Å, 4 Hf (2 at 3.10 and 2 at 3.18 Å) and 2 Zr at 3.17 Å"}, "shortest_distances_of_other_pairs_Å": {"Au–Au": 3.87}, "lowest_mixture_of_other_formulas": [{"formula": "HfAuAl", "space_group": "P-62m", "share_of_atoms": 0.444, "formation_energy_eV_per_atom": -0.626, "structure_is_from": "our own calculations"}, {"formula": "Zr3PtAu2Al3", "space_group": "P-62m", "share_of_atoms": 0.333, "formation_energy_eV_per_atom": -0.891, "structure_is_from": "OQMD"}, {"formula": "HfPtAl", "space_group": "P-62c", "share_of_atoms": 0.222, "formation_energy_eV_per_atom": -1.118, "structure_is_from": "the Materials Project"}], "energy_above_that_mixture_meV_per_atom": -31}, "structure": {"cell": {"a": 4.102, "b": 11.735, "c": 6.722}, "sites": [["Hf", "4d", 0, 0.2062, 0], ["Zr", "2a", 0, 0, 0.3793], ["Pt", "2a", 0, 0, 0.7984], ["Au", "4e", 0.5, 0.1686, 0.2924], ["Al", "2b", 0.5, 0, 0.0384], ["Al", "4e", 0.5, 0.1211, 0.6711]], "relaxed_in": "r²SCAN", "before_relaxation": {"source": "a calculated one from the Open Quantum Materials Database", "space_group": "Amm2", "cell": {"a": 4.107, "b": 11.821, "c": 6.758}, "sites": [["Hf", "4d", 0, 0.2049, 0], ["Zr", "2a", 0, 0, 0.3822], ["Pt", "2a", 0, 0, 0.8004], ["Au", "4e", 0.5, 0.1693, 0.2932], ["Al", "2b", 0.5, 0, 0.0414], ["Al", "4e", 0.5, 0.1213, 0.6713]]}}, "notes_on_the_results": {"notes": ["The formation energy is relative to hcp Hf, ω-Zr (lower in r²SCAN than its usual form), fcc Pt, fcc Au and fcc Al.", "No lower state came from starting with parallel or opposed spins."]}, "run_times": {"relaxation_and_ground_state": ["The learned potential PET-MAD, first guess at the structure, which DFT may not use (9 atoms): 15 s on 4 vCPUs (AMD EPYC).", "Our DFT code, r²SCAN single point, 9 runs (9 atoms): from 15 s (192 k-points, light settings) to 38 s (540 k-points) on 4 vCPUs (AMD EPYC), summing to 3.5 min.", "Our DFT code, r²SCAN single point, 5 runs (18 atoms, spin-polarised, light settings): from 19 s (96 k-points) to 32 s (144 k-points) on 16 vCPUs (AMD EPYC), summing to 1.9 min.", "Our DFT code, r²SCAN relaxation (9 atoms, 240 k-points, 5 steps): 14 s on 16 vCPUs (AMD EPYC).", "Our DFT code, r²SCAN single point with band energies (9 atoms, 288 k-points, bands at 237 k-points): 23 s on 16 vCPUs (AMD EPYC).", "Our DFT code, r²SCAN single point with density of states (9 atoms, 175 k-points, 1,400-point k-mesh for the density of states): 11 s on 16 vCPUs (AMD EPYC).", "Our DFT code, r²SCAN+SOC single point with density of states (9 atoms, 175 k-points, 1,400-point k-mesh for the density of states): 47 s on 16 vCPUs (AMD EPYC).", "Together these used 71 vCPU-minutes."]}}